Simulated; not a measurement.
{"formula": "BaS2", "space_group": "I4/mcm", "property": "lattice thermal conductivity", "of": {"temperature_K": 600}, "method": {"name": "the phonons' Boltzmann equation with three-phonon, four-phonon and isotope scattering, and wave-like tunnelling between branches, on forces from r²SCAN+rVV10", "program": "The DFT code, phono3py 4.13 and FourPhonon 1.3, with our own scripts for the force constants", "known_error": "In our tests near 300 K, some in PBEsol, crystals that were too anharmonic for this method or had imaginary modes came out at 0.3 to 4 times the measured value."}, "notes": ["Wavevectors q are in the reciprocal axes of the conventional cell.", "The remaining notes are on the crystal's structure and ground state.", "The gap in r²SCAN+rVV10 is typically 20 to 30% too narrow, by our tests."], "caution": "Some of these results are doubtful; see the notes after them.", "values": {"conductivity_W_per_m_K": null}, "structure": {"cell": {"a": 6.332, "c": 8.158}, "sites": [["Ba", "4a", 0, 0, 0.25], ["S", "8h", 0.1179, 0.6179, 0]], "relaxed_in": "r²SCAN+rVV10", "starting_structure": "a calculated one from the Alexandria database"}, "ground_state": {"method": "r²SCAN+rVV10", "program": "dft", "energy_above_hull_meV_per_atom": 25, "magnetic_order": "none"}, "notes_on_the_results": {"notes": ["The conductivity isn't settled, since in displacements as large as thermal motion's at 600 K the cubic forces are 30.6% of the harmonic ones, and we trust force constants of the lattice at rest only up to 30%. Its phonons' widths are on average 6.5% of their frequencies. The fitted force constants give no imaginary phonon.", "The solution itself came to 1.54 W/(m K), as a mean over directions. That and the figures below may be far off, and count as no values. In our tests, crystals that were too anharmonic mostly came out at 0.4 to 0.9 times their measured conductivities, but CuI at 4 times. The force constants were fitted to the forces in 108 randomly displaced supercells, with Born charges found by perturbation theory with r²SCAN.", "By direction, the solution came to 1.57 W/(m K) in the plane of a and b, and 1.49 along c.", "The heat capacity is 1.49 MJ/(m³ K). In displacements as large as classical thermal motion's, the cubic forces are 31% of the harmonic ones. The strongest bonds set that figure, which says little of a loosely held atom. Over all the modes, most of which carry little heat, the phonons' widths are on average 6.5% of their frequencies, and would be 4.0% without four-phonon scattering. Four-phonon collisions make 16% of the scattering of those that carry the heat.", "Half of the heat is carried by phonons below 48 cm⁻¹, and nine tenths below 100, in a spectrum that reaches 482 and whose widest gap runs from 223 to 474. Half is carried by free paths of over 12 nm, in modes that hold 1.2% of the heat capacity. Half is carried by phonons that are faster than 2.3 km/s, and half by those that live longer than 4.3 ps. These medians follow whichever modes still carry the heat, so more scattering can raise them.", "By frequency, in steps of 20 cm⁻¹ from zero, the shares of the heat are 17, 25, 21, 16, 11, 4 and 1%, with 5% above 140. By branch, counted from the lowest at each wavevector, the first 6 carry 23, 22, 28, 5, 8 and 6%, and the other 12 together 8%.", "These are the 8 modes with the largest shares of the heat on this mesh of 2,178 wavevectors, each with its number of equivalent wavevectors, its frequency, speed and lifetime, and their joint share: branch 1 at q = (1/11, 0, 1/9), ×8, 15 cm⁻¹, 2.3 km/s, 84 ps, 4.7%; branch 3 at q = (1/11, 0, 0), ×4, 20 cm⁻¹, 4.1 km/s, 43 ps, 4.4%; branch 3 at q = (0, 0, 1/9), ×2, 20 cm⁻¹, 4.5 km/s, 68 ps, 3.9%; branch 2 at q = (1/11, 0, 0), ×4, 14 cm⁻¹, 3.0 km/s, 49 ps, 2.7%; branch 3 at q = (1/11, 1/11, 0), ×4, 33 cm⁻¹, 4.7 km/s, 19 ps, 2.3%; branch 3 at q = (2/11, 1/11, 1/9), ×16, 52 cm⁻¹, 4.2 km/s, 5.5 ps, 1.6%; branch 1 at q = (2/11, 1/11, 0), ×8, 22 cm⁻¹, 3.1 km/s, 19 ps, 1.5%; branch 3 at q = (2/11, 1/11, 0), ×8, 49 cm⁻¹, 4.5 km/s, 9.2 ps, 1.5%. The modes nearest Γ also stand for the longer waves that the mesh misses, so their shares, and those of the lowest frequencies, depend on the mesh. The four-phonon rates are sampled at random, so the lifetime and share of a mode that is scattered mostly that way can be far off.", "It would be 19% higher without four-phonon scattering, the same with one isotope of each element, and the same by relaxation times, which treat every collision as resisting the flow. Tunnelling between modes gives 9% of it, or 0.14 W/(m K), which is left out of the shares of the heat above. Our own correction for the longest sound waves, which phono3py's mesh samples poorly, gives 9% of the conductivity. In grains of 100 nm, whose walls scatter every phonon, it is 1.21 W/(m K), or 79% as much. That includes 0.14 W/(m K) of tunnelling, which was calculated again with the walls' scattering added to the modes' widths. Of the heat in those grains, tunnelling aside, half is carried below 57 cm⁻¹ and nine tenths below 107, and the lowest three branches carry 65%. With tunnelling, the conductivity within such a grain is 1.24 W/(m K) along a, 1.24 along b and 1.15 along c. Tunnelling isn't calculated again for the mean values without four-phonon scattering and with one isotope of each element, but is held at 0.14 W/(m K).", "By the fitted force constants, the lowest optical mode at Γ is 46 cm⁻¹, with 54% of its kinetic energy on Ba and 46% on S; and the lowest mode of the waves that double the cell, at q = (1/2, 1/2, 0), is 36 cm⁻¹, moving the atoms mostly perpendicular to c, with 87% of its kinetic energy on Ba and 13% on S. Under 40 cm⁻¹ the fit can be off by tens of cm⁻¹, and can hide a weak instability. A mode can be low because its atoms are heavy, so these shares needn't show which atom is held most loosely.", "At 600 K its phonons are strongly damped. Heat then also shifts their frequencies, which is left out, and can change the value by a third or more.", "A separate calculation of its harmonic spectrum, by frozen waves, found no imaginary mode at its own wavevectors.", "The remaining notes are on the crystal's structure and ground state.", "Another structure of this formula, a measured one (COD 2106695) in space group C2/c, lies 19 meV per atom below the crystal."]}, "run_times": {"this_property": ["Drawing of randomly displaced supercells: 1 s on 4 vCPUs (AMD EPYC).", "r²SCAN+rVV10 single point, 68 runs: from 4 s (30 atoms, 2×2×2 k-mesh) to 13 s (30 atoms, 16 k-points) on 16 vCPUs, summing to 8.0 min.", "r²SCAN+rVV10 single point, 44 runs: from 5 s (18 atoms, 12 k-points) to 22 s (24 atoms, 9 k-points) on 4 vCPUs, summing to 7.3 min.", "r²SCAN DFPT permittivity and Born charges with their ground state (6 atoms, 5×5×5 k-mesh, further k-points of its own for the field's response): 39 s on 4 vCPUs (Intel Xeon).", "phono3py and FourPhonon, phonon Boltzmann transport with three-phonon scattering and randomly sampled four-phonon processes, after a fit of force constants to given forces (6 atoms, 2,178 three-phonon q-points): 3.1 min on 16 vCPUs (Intel Xeon).", "Together these used 3.5 vCPU-hours."]}}